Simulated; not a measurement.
{"formula": "Mg2SnGeP4", "space_group": "I-4", "property": "point defect", "of": {"defect": "interstitial H"}, "method": {"name": "r²SCAN supercell at one k-point, searched from several starting structures in PBEsol, corrected for its size, and set against HSE06's band edges", "program": "VASP 6.6.1, with our DFT code for the band edges and the permittivity, and pydefect 0.10.1 for the correction", "known_error": "Hydrogen's levels were 0.07 eV from measured ones on average in eight semiconductors; formation energies were 0.5 eV off for Schottky and Frenkel pairs, nearly all in halides, and a like calculation of neutral oxygen vacancies was 0.8 eV off."}, "notes": ["Charges from +1 to −1 were calculated, in a supercell of 48 atoms whose images lie 10.8 Å apart. There, at one mean-value k-point, away from Γ, VASP relaxed ten defect structures with PBEsol, and then, with r²SCAN, the best at each charge that the defect held. A relaxation stops, often at its first step in the second functional, once it is predicted to gain under 4 meV more in the first or 8 meV in the second, and that gain is counted. One that runs out of steps may have up to 50 meV left. The size correction (after Kumagai and Oba) uses a static permittivity of 10.5 to 11.1 by axis.", "H₂ is taken as no richer than at 1000 K and 1 bar, and all else is at 0 K.", "Only its likeliest places were calculated, so a lower one may have been missed. Only the nearest neighbours are listed, so longer bonds may be left out.", "The remaining notes are on the crystal's structure and ground state.", "The gap in r²SCAN is typically 20 to 30% too narrow, by our tests."], "caution": "Some of these results are doubtful; see the notes after them.", "values": {"host_band_gap_eV": 2.27, "stable_charges": [1, -1], "transition_levels": [{"charges": "+1/-1", "above_valence_band_eV": 1.44, "below_conduction_band_eV": 0.84}], "formation_energy_with_fermi_level_at_valence_band_top_eV": {"+1": 0.38, "0": 2.18, "-1": 3.25}, "formation_energy_with_fermi_level_in_mid_gap_eV": 1.52, "growth_for_these_energies": {"favours_the_defect": "most", "chemical_potentials_from_elements_at_0_K_eV": {"H": -0.71}, "in_equilibrium_with": ["H₂ gas at 1000 K and 1 bar"]}, "capture_of_a_carrier": {"charge_before": 0, "captures": "electron", "zero_phonon_line_eV": 1.2, "relaxation_energy_eV": 0.87, "mean_phonon_energy_meV": null, "huang_rhys_factor": null, "classical_barrier_to_nonradiative_capture_eV": null, "emission_peak_if_radiative_eV": null, "emission_width_at_300_K_eV": null}}, "structure": {"cell": {"a": 5.827, "c": 11.085}, "sites": [["Mg", "2a", 0, 0, 0], ["Mg", "2c", 0, 0.5, 0.25], ["Sn", "2b", 0, 0, 0.5], ["Ge", "2d", 0, 0.5, 0.75], ["P", "8g", 0.2329, 0.2652, 0.6309]], "relaxed_in": "r²SCAN", "starting_structure": "a calculated one from the Open Quantum Materials Database"}, "ground_state": {"method": "r²SCAN", "program": "our DFT code", "energy_above_hull_meV_per_atom": 7, "magnetic_order": "none"}, "notes_on_the_results": {"notes": ["Aligned by the mean electrostatic potential, HSE06's valence-band top lies 0.28 eV below r²SCAN's, and its conduction-band bottom 0.11 eV above r²SCAN's, whose gap is 1.89 eV with the supercell's settings. These values leave out spin–orbit coupling, which hardly changes the ground state's gap. Unless it is said below, a deep level stays put while those edges move, so its depth changes by that edge's shift.", "The level (+1/−1) takes more than one electron at once (negative U), and there the charge 0 lies 0.36 eV higher.", "At a charge of +1, it has 1 P at 1.41 Å. At a charge of −1, it has 2 Mg at 2.03 to 2.13 Å and 1 Sn at 2.09 Å.", "At a charge of 0 the defect can capture an electron from the conduction-band bottom, which frees 1.20 eV. The atoms then rearrange, by 5.9 amu^½ Å in mass-weighted distance, and give 0.87 eV to phonons, so the emission peaks at 0.33 eV. Of that relaxation, 0.04 eV is the correction for the cell's size, mostly for the ions' polarisation beyond it. The motion and its forces are only those within the cell. An atom moves by 1.5 Å or more, so that distance is too long if a like site lies nearer. By the forces that set off that motion, the phonons' mean energy is 48 meV, and so the Huang–Rhys factor is 18. That makes the band 0.48 eV wide at half its height in the cold, and 0.56 eV at 300 K. The two states' parabolas cross 0.03 eV up, which is the classical barrier to capture without light. Any error in HSE06's gap passes into these energies. This capture is at the level (0/−1), 1.07 eV above the valence-band top and 1.20 eV below the conduction-band bottom. That isn't among the levels above, since the state at a charge of 0 misses being stable by 0.36 eV where it comes nearest. In that state, with one unpaired electron and 41% of the atoms' spin on one Ge, it has 1 P at 1.48 Å. One pair of parabolas doesn't describe so long a move, so the phonons' energy, the Huang–Rhys factor and the barrier can't be trusted. By these energies so much of what the capture frees goes to phonons that it would hardly give light, so its peak and width are only for information. In our tests in GaN, this method's emission peaks were 0.15 to 0.9 eV too low.", "These further numbers aren't settled. At a charge of 0 the search for a trapped electron found one that is bound by 0.47 eV, but only 22% of it lies on its leading atom. The distortion that traps the electron costs 0.37 eV, so that its light would peak at 1.43 eV."]}, "run_times": {"this_property": ["Our DFT code, r²SCAN single point (8 atoms, 4×4×4 k-mesh): 5 s on 4 vCPUs (Intel Xeon 6975P-C).", "Our DFT code, HSE06 single point with band energies (8 atoms, 4×4×4 k-mesh, bands at 2 k-points): 51 s on 16 vCPUs (AMD EPYC).", "Our DFT code, r²SCAN single point with band energies (8 atoms, 5×5×5 k-mesh, bands at 4 k-points): 8 s on 4 vCPUs (AMD EPYC).", "Our DFT code, r²SCAN DFPT Γ-point phonons, permittivity and Born charges with their ground state (8 atoms, 75 k-points, 7×7×7 k-mesh for the density and further k-points of its own for the field's response): 69 s on 4 vCPUs (AMD EPYC 9R45).", "pydefect, finite-size charge corrections, 17 runs: 2 to 5 s each on 4 vCPUs, summing to 45 s.", "Its runs, timed or not, include those on the perfect crystal, and any on an element, but not those behind its hull of competing phases."]}}